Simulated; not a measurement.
{"formula": "KAgF3", "space_group": "Pnma", "property": "band gap and magnetic moments under pressure", "method": {"name": "r²SCAN, from cells of slightly less and more volume with the shape and atoms relaxed, at 0 K", "program": "dft", "known_error": "In our tests of r²SCAN on nine mostly stiff crystals without moments, the gap's dE/d ln V was on average 1.0 eV from the measured one and its dE/dP 7 meV per GPa, though a soft crystal's error per GPa can be many times that, and those tests say nothing of a magnet's slopes."}, "notes": ["The remaining notes are on the crystal's structure and ground state.", "r²SCAN can choose the wrong magnetic order, or give one to a crystal that really has none."], "caution": "The crystal's structure or ground state is in some doubt; see the notes after the results.", "structure": {"cell": {"a": 6.212, "b": 8.339, "c": 6.179}, "sites": [["K", "4c", 0.0402, 0.25, 0.4916], ["Ag", "4a", 0, 0, 0], ["F", "4c", 0.4783, 0.25, 0.5699], ["F", "8d", 0.2292, 0.5385, 0.6917]], "relaxed_in": "r²SCAN", "starting_structure": "a calculated one from the Materials Project"}, "values": {"gap_slope_with_pressure_meV_per_GPa": -43.0, "gap_slope_with_log_volume_eV": 2.13, "least_direct_gap_slope_with_log_volume_eV": 1.57, "log_moment_slope_with_log_volume": 0.04, "hydrostatic_bulk_modulus_GPa": 49.6}, "ground_state": {"method": "r²SCAN", "program": "dft", "energy_above_hull_meV_per_atom": 0, "band_gap_eV": 0.26, "magnetic_order": "antiferromagnetic"}, "notes_on_the_results": {"notes": ["With 1% less and more volume (steps of 0.01 in ln V), and the shape and atoms relaxed, in the same magnetic order, the pressure changes by +0.51 and −0.48 GPa, which is a bulk modulus of 49.6 GPa. Each 1% of volume changes a by 0.34%, b by 0.24% and c by 0.42%.", "The r²SCAN gap changes by −21 meV when squeezed and by +21 meV when stretched, so dE/d ln V is 2.13 eV and dE/dP is −43.0 meV per GPa.", "The least direct gap changes by −16 meV when squeezed and by +16 meV when stretched, so its dE/d ln V is 1.57 eV and its dE/dP is −31.6 meV per GPa.", "The integral of the spin density's size, which is 0.16 μB per atom, changes by −0.05% when squeezed and by +0.04% when stretched, so d ln m/d ln V is 0.04.", "The remaining notes are on the crystal's structure and ground state.", "Against the structure on which the magnetic orders were first compared, the lowest one's relaxation strains the crystal by up to 2.6% and shifts atoms by up to 0.14 Å.", "Without a U, the gap in r²SCAN of a compound with moments on an open d shell can be several times too narrow."]}, "run_times": {"this_property": ["r²SCAN relaxation in a fixed cell, 6 runs (20 atoms, 120 k-points, spin-polarised): from 21 s (1 step) to 50 s (5 steps) on 16 vCPUs (AMD EPYC), summing to 3.4 min.", "r²SCAN single point with band energies, 3 runs (20 atoms, 120 k-points, spin-polarised): from 28 s (bands at 141 k-points) to 47 s (bands at 134 k-points) on 16 vCPUs (AMD EPYC), summing to 1.9 min.", "Together these used 85 vCPU-minutes."]}}